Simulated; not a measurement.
{"material": "amorphous Ti₀.₈Hf₀.₂O₁.₄₅N₀.₃₆ on GaN", "family": "amorphous insulators on GaN and silicon carbide", "design": {"channel": "GaN", "host": "Ti", "guest": "Hf", "share": 0.2, "nitrogen": 0.2}, "what": "one periodic stack of amorphous Ti₀.₈Hf₀.₂O₁.₄₅N₀.₃₆ and GaN(0001), with two interfaces", "formula": "Ga120Hf8Ti32H18N136O65", "method": "Quenched from the melt with the learned potential PET-MAD, and partly relaxed in r²SCAN with the channel's inner planes held. The barriers use this stack's line-up, HSE06 edges for the channel, and dielectric-dependent PBE0 edges for the vibrating glass. The channel is two mirrored halves, whose backs are capped with hydrogen and face each other across a gap.", "check_against_measurements": {"summary": "Barriers for holes were compared with 18 photoemission values from three groups, mostly of simple oxides on GaN. A change of insulator within one group's values was 0.63 eV off, against 1.03 eV for predicting no change, but among the metal oxides alone it was hardly better than predicting no change. Barriers for electrons failed the same check (1.6 eV off, no better than no change), and oxynitrides, the interface's own dipole and the other properties are unchecked.", "properties": {"barrier for holes": {"bar": "missed, with an error in a change of 0.63 eV, where 0.5 was allowed and predicting no change gives 1.03", "least_change_taken_as_resolved": "0.65 eV"}}, "failed": {"barrier for electrons": "an error in a change of 1.63 eV, against a bar of 0.50 and 1.60 for predicting no change"}}, "known_limit": "Against 12 measured cases on GaN and SiC, ten of this method's conduction edges were within about 0.8 eV, as often high as low. MgO's was about 3 eV too low, and that of an oxide of Al and Ti 1.5 eV too high. So a change in the barrier for electrons between insulators was no better than predicting none.", "caveats": ["By our own rule, a cell is partly crystallised if its cations' strongest Bragg peak is over half a perfect crystal's. Glassy ones have 0.15 to 0.4 of it, and some lie between.", "The hybrid's gaps of these glasses can miss those of real films by about 2 eV either way. Silica's is 9.9 eV against a measured 8.9 (Afanas'ev and Stesmans, 2000), and MgO's barriers on GaN are 2.3 eV for holes and 0.1 for electrons, against a measured 1.2 and 2.8 (Supardan and colleagues, 2019)."], "against_photoemission": "This very pair wasn't compared. In the check's TiO₂ on GaN, the insulator's conduction edge over the channel's valence edge is 0.53 eV above one group's measured value, and the barrier for holes is 0.34 eV above one group's measured value. Nitrogen moves the valence edge, and this design may miss by another amount.", "quench_ps": 14.1, "partly_crystallised": false, "strongest_bragg_peak_of_the_cations": 0.236, "barriers_ev": {"electrons": 0.002, "holes": 0.66}, "r2scan_gap_at_one_k_point_ev": 2.08, "largest_force_left_ev_angstrom": 0.113, "structure_from_learned_potential": {"lattice_angstrom": [[9.567, 5.524, 0.0], [-9.567, 5.524, 0.0], [0.0, 0.0, 43.631]], "sites_fractional": [["Ga", 0.0014, 0.5026, 0.641], ["Ga", 0.1678, 0.8325, 0.6407], ["Ga", 1.0, 0.0027, 0.6428], ["Ga", 0.1701, 0.3357, 0.6436], ["Ga", 0.338, 0.6671, 0.6437], ["Ga", 0.3331, 0.167, 0.6435], ["Ga", 0.4993, 0.4997, 0.6424], ["Ga", 0.6669, 0.8372, 0.6449], ["Ga", 0.4992, 0.0014, 0.6428], ["Ga", 0.6692, 0.337, 0.6445], ["Ga", 0.8317, 0.6653, 0.6437], ["Ga", 0.8338, 0.1668, 0.6413], ["N", 0.1712, 0.6672, 0.6274], ["N", 0.3335, 0.0022, 0.6279], ["N", 0.1681, 0.1683, 0.6284], ["N", 0.3336, 0.5001, 0.6278], ["N", 0.5012, 0.8353, 0.6284], ["N", 0.4995, 0.3326, 0.6285], ["N", 0.6666, 0.6691, 0.6291], ["N", 0.833, 0.9983, 0.6276], ["N", 0.6663, 0.1687, 0.6287], ["N", 0.8345, 0.5023, 0.6276], ["N", 0.9991, 0.8337, 0.6293], ["N", 0.0032, 0.3352, 0.6287], ["Ga", 0.1679, 0.6666, 0.5832], ["Ga", 0.3339, 0.001, 0.5834], ["Ga", 0.1672, 0.1671, 0.5837], ["Ga", 0.3333, 0.5, 0.5835], ["Ga", 0.5004, 0.8334, 0.5839], ["Ga", 0.5, 0.3331, 0.5839], ["Ga", 0.6667, 0.6674, 0.5842], ["Ga", 0.8328, 0.9989, 0.5834], ["Ga", 0.6663, 0.1672, 0.5839], ["Ga", 0.8329, 0.5002, 0.5834], ["Ga", 0.9993, 0.8332, 0.5839], ["Ga", 0.001, 0.3336, 0.5836], ["N", 0.0, 0.5, 0.5689], ["N", 0.1667, 0.8333, 0.5689], ["N", 0.0, 0.0, 0.5689], ["N", 0.1667, 0.3333, 0.5689], ["N", 0.3333, 0.6667, 0.5689], ["N", 0.3333, 0.1667, 0.5689], ["N", 0.5, 0.5, 0.5689], ["N", 0.6667, 0.8333, 0.5689], ["N", 0.5, 0.0, 0.5689], ["N", 0.6667, 0.3333, 0.5689], ["N", 0.8333, 0.6667, 0.5689], ["N", 0.8333, 0.1667, 0.5689], ["Ga", 0.0, 0.5, 0.524], ["Ga", 0.1667, 0.8333, 0.524], ["Ga", 0.0, 0.0, 0.524], ["Ga", 0.1667, 0.3333, 0.524], ["Ga", 0.3333, 0.6667, 0.524], ["Ga", 0.3333, 0.1667, 0.524], ["Ga", 0.5, 0.5, 0.524], ["Ga", 0.6667, 0.8333, 0.524], ["Ga", 0.5, 0.0, 0.524], ["Ga", 0.6667, 0.3333, 0.524], ["Ga", 0.8333, 0.6667, 0.524], ["Ga", 0.8333, 0.1667, 0.524], ["N", 0.1667, 0.6667, 0.5093], ["N", 0.3333, 1.0, 0.5093], ["N", 0.1667, 0.1667, 0.5093], ["N", 0.3333, 0.5, 0.5093], ["N", 0.5, 0.8333, 0.5093], ["N", 0.5, 0.3333, 0.5093], ["N", 0.6667, 0.6667, 0.5093], ["N", 0.8333, 1.0, 0.5093], ["N", 0.6667, 0.1667, 0.5093], ["N", 0.8333, 0.5, 0.5093], ["N", 0.0, 0.8333, 0.5093], ["N", 1.0, 0.3333, 0.5093], ["Ga", 0.1667, 0.6667, 0.4645], ["Ga", 0.3333, 1.0, 0.4645], ["Ga", 0.1667, 0.1667, 0.4645], ["Ga", 0.3333, 0.5, 0.4645], ["Ga", 0.5, 0.8333, 0.4645], ["Ga", 0.5, 0.3333, 0.4645], ["Ga", 0.6667, 0.6667, 0.4645], ["Ga", 0.8333, 1.0, 0.4645], ["Ga", 0.6667, 0.1667, 0.4645], ["Ga", 0.8333, 0.5, 0.4645], ["Ga", 0.0, 0.8333, 0.4645], ["Ga", 1.0, 0.3333, 0.4645], ["N", 0.0, 0.5, 0.4498], ["N", 0.1667, 0.8333, 0.4498], ["N", 0.0, 0.0, 0.4498], ["N", 0.1667, 0.3333, 0.4498], ["N", 0.3333, 0.6667, 0.4498], ["N", 0.3333, 0.1667, 0.4498], ["N", 0.5, 0.5, 0.4498], ["N", 0.6667, 0.8333, 0.4498], ["N", 0.5, 0.0, 0.4498], ["N", 0.6667, 0.3333, 0.4498], ["N", 0.8333, 0.6667, 0.4498], ["N", 0.8333, 0.1667, 0.4498], ["Ga", 0.0, 0.5, 0.405], ["Ga", 0.1667, 0.8333, 0.405], ["Ga", 0.0, 0.0, 0.405], ["Ga", 0.1667, 0.3333, 0.405], ["Ga", 0.3333, 0.6667, 0.405], ["Ga", 0.3333, 0.1667, 0.405], ["Ga", 0.5, 0.5, 0.405], ["Ga", 0.6667, 0.8333, 0.405], ["Ga", 0.5, 0.0, 0.405], ["Ga", 0.6667, 0.3333, 0.405], ["Ga", 0.8333, 0.6667, 0.405], ["Ga", 0.8333, 0.1667, 0.405], ["N", 0.1667, 0.6667, 0.3903], ["N", 0.3333, 1.0, 0.3903], ["N", 0.1667, 0.1667, 0.3903], ["N", 0.3333, 0.5, 0.3903], ["N", 0.5, 0.8333, 0.3903], ["N", 0.5, 0.3333, 0.3903], ["N", 0.6667, 0.6667, 0.3903], ["N", 0.8333, 1.0, 0.3903], ["N", 0.6667, 0.1667, 0.3903], ["N", 0.8333, 0.5, 0.3903], ["N", 0.0, 0.8333, 0.3903], ["N", 1.0, 0.3333, 0.3903], ["H", 0.3333, 1.0, 0.3669], ["H", 0.1667, 0.1667, 0.3669], ["H", 0.3333, 0.5, 0.3669], ["H", 0.5, 0.8333, 0.3669], ["H", 0.6667, 0.6667, 0.3669], ["H", 0.6667, 0.1667, 0.3669], ["H", 0.8333, 0.5, 0.3669], ["H", 0.0, 0.8333, 0.3669], ["H", 1.0, 0.3333, 0.3669], ["Ga", 0.0026, 0.5034, 0.0002], ["Ga", 0.172, 0.8363, 0.0005], ["Ga", 0.0032, 0.0028, 0.9958], ["Ga", 0.1696, 0.3406, 0.0005], ["Ga", 0.3391, 0.6712, 0.9982], ["Ga", 0.3354, 0.1658, 0.0018], ["Ga", 0.5019, 0.4958, 0.9956], ["Ga", 0.6683, 0.8355, 0.0006], ["Ga", 0.5008, 0.0008, 0.0027], ["Ga", 0.6711, 0.336, 0.0008], ["Ga", 0.8395, 0.6728, 0.0003], ["Ga", 0.8359, 0.1706, 0.9997], ["N", 0.1708, 0.6677, 0.0144], ["N", 0.3353, 0.0016, 0.0166], ["N", 0.1669, 0.1691, 0.0131], ["N", 0.3409, 0.5036, 0.0132], ["N", 0.5032, 0.8342, 0.0154], ["N", 0.503, 0.3339, 0.0146], ["N", 0.666, 0.6656, 0.0132], ["N", 0.8369, 0.0029, 0.0135], ["N", 0.6698, 0.1689, 0.0147], ["N", 0.8373, 0.5053, 0.015], ["N", 0.0047, 0.8401, 0.0142], ["N", 0.0012, 0.3365, 0.0154], ["Ga", 0.1675, 0.6667, 0.0592], ["Ga", 0.3333, 0.0, 0.0605], ["Ga", 0.1658, 0.1663, 0.0588], ["Ga", 0.3353, 0.501, 0.0585], ["Ga", 0.5002, 0.8327, 0.0598], ["Ga", 0.5006, 0.3342, 0.0593], ["Ga", 0.6658, 0.6656, 0.0586], ["Ga", 0.8344, 0.0005, 0.0588], ["Ga", 0.6675, 0.1673, 0.0597], ["Ga", 0.8343, 0.5011, 0.0596], ["Ga", 0.0008, 0.8349, 0.059], ["Ga", 0.0001, 0.3339, 0.0597], ["N", 0.0, 0.5, 0.0742], ["N", 0.1667, 0.8333, 0.0742], ["N", 0.0, 0.0, 0.0742], ["N", 0.1667, 0.3333, 0.0742], ["N", 0.3333, 0.6667, 0.0742], ["N", 0.3333, 0.1667, 0.0742], ["N", 0.5, 0.5, 0.0742], ["N", 0.6667, 0.8333, 0.0742], ["N", 0.5, 0.0, 0.0742], ["N", 0.6667, 0.3333, 0.0742], ["N", 0.8333, 0.6667, 0.0742], ["N", 0.8333, 0.1667, 0.0742], ["Ga", 0.0, 0.5, 0.1191], ["Ga", 0.1667, 0.8333, 0.1191], ["Ga", 0.0, 0.0, 0.1191], ["Ga", 0.1667, 0.3333, 0.1191], ["Ga", 0.3333, 0.6667, 0.1191], ["Ga", 0.3333, 0.1667, 0.1191], ["Ga", 0.5, 0.5, 0.1191], ["Ga", 0.6667, 0.8333, 0.1191], ["Ga", 0.5, 0.0, 0.1191], ["Ga", 0.6667, 0.3333, 0.1191], ["Ga", 0.8333, 0.6667, 0.1191], ["Ga", 0.8333, 0.1667, 0.1191], ["N", 0.1667, 0.6667, 0.1337], ["N", 0.3333, 1.0, 0.1337], ["N", 0.1667, 0.1667, 0.1337], ["N", 0.3333, 0.5, 0.1337], ["N", 0.5, 0.8333, 0.1337], ["N", 0.5, 0.3333, 0.1337], ["N", 0.6667, 0.6667, 0.1337], ["N", 0.8333, 1.0, 0.1337], ["N", 0.6667, 0.1667, 0.1337], ["N", 0.8333, 0.5, 0.1337], ["N", 0.0, 0.8333, 0.1337], ["N", 1.0, 0.3333, 0.1337], ["Ga", 0.1667, 0.6667, 0.1786], ["Ga", 0.3333, 1.0, 0.1786], ["Ga", 0.1667, 0.1667, 0.1786], ["Ga", 0.3333, 0.5, 0.1786], ["Ga", 0.5, 0.8333, 0.1786], ["Ga", 0.5, 0.3333, 0.1786], ["Ga", 0.6667, 0.6667, 0.1786], ["Ga", 0.8333, 1.0, 0.1786], ["Ga", 0.6667, 0.1667, 0.1786], ["Ga", 0.8333, 0.5, 0.1786], ["Ga", 0.0, 0.8333, 0.1786], ["Ga", 1.0, 0.3333, 0.1786], ["N", 0.0, 0.5, 0.1932], ["N", 0.1667, 0.8333, 0.1932], ["N", 0.0, 0.0, 0.1932], ["N", 0.1667, 0.3333, 0.1932], ["N", 0.3333, 0.6667, 0.1932], ["N", 0.3333, 0.1667, 0.1932], ["N", 0.5, 0.5, 0.1932], ["N", 0.6667, 0.8333, 0.1932], ["N", 0.5, 0.0, 0.1932], ["N", 0.6667, 0.3333, 0.1932], ["N", 0.8333, 0.6667, 0.1932], ["N", 0.8333, 0.1667, 0.1932], ["Ga", 0.0, 0.5, 0.2381], ["Ga", 0.1667, 0.8333, 0.2381], ["Ga", 0.0, 0.0, 0.2381], ["Ga", 0.1667, 0.3333, 0.2381], ["Ga", 0.3333, 0.6667, 0.2381], ["Ga", 0.3333, 0.1667, 0.2381], ["Ga", 0.5, 0.5, 0.2381], ["Ga", 0.6667, 0.8333, 0.2381], ["Ga", 0.5, 0.0, 0.2381], ["Ga", 0.6667, 0.3333, 0.2381], ["Ga", 0.8333, 0.6667, 0.2381], ["Ga", 0.8333, 0.1667, 0.2381], ["N", 0.1667, 0.6667, 0.2528], ["N", 0.3333, 1.0, 0.2528], ["N", 0.1667, 0.1667, 0.2528], ["N", 0.3333, 0.5, 0.2528], ["N", 0.5, 0.8333, 0.2528], ["N", 0.5, 0.3333, 0.2528], ["N", 0.6667, 0.6667, 0.2528], ["N", 0.8333, 1.0, 0.2528], ["N", 0.6667, 0.1667, 0.2528], ["N", 0.8333, 0.5, 0.2528], ["N", 0.0, 0.8333, 0.2528], ["N", 1.0, 0.3333, 0.2528], ["H", 0.3333, 1.0, 0.2762], ["H", 0.1667, 0.1667, 0.2762], ["H", 0.3333, 0.5, 0.2762], ["H", 0.5, 0.8333, 0.2762], ["H", 0.6667, 0.6667, 0.2762], ["H", 0.6667, 0.1667, 0.2762], ["H", 0.8333, 0.5, 0.2762], ["H", 0.0, 0.8333, 0.2762], ["H", 1.0, 0.3333, 0.2762], ["N", 0.3238, 0.8282, 0.7314], ["O", 0.8906, 0.3479, 0.7326], ["O", 0.89, 0.3693, 0.8432], ["O", 0.5253, 0.7608, 0.9002], ["O", 0.0041, 0.5058, 0.9567], ["O", 0.3736, 0.8659, 0.8539], ["Hf", 0.9708, 0.8367, 0.7606], ["O", 0.6667, 0.8434, 0.956], ["N", 0.8448, 0.6912, 0.956], ["O", 0.8582, 0.2022, 0.9572], ["Hf", 0.1995, 0.7234, 0.7713], ["N", 0.1371, 0.6781, 0.9041], ["Ti", 0.8191, 0.956, 0.8196], ["O", 0.5887, 0.1418, 0.7897], ["O", 0.6743, 0.3585, 0.745], ["Ti", 0.0258, 0.3607, 0.7628], ["Ti", 0.517, 0.8767, 0.7114], ["O", 0.4738, 0.984, 0.6854], ["Hf", 0.1798, 0.5423, 0.9291], ["Ti", 0.481, 0.5967, 0.883], ["Ti", 0.5691, 0.1265, 0.8844], ["O", 0.6294, 0.8831, 0.8034], ["O", 0.9267, 0.8277, 0.9016], ["O", 0.5118, 0.7092, 0.7398], ["O", 0.0848, 0.5149, 0.791], ["O", 0.0099, 0.5328, 0.6831], ["O", 0.1977, 0.3363, 0.6866], ["N", 0.3401, 0.6545, 0.6873], ["O", 0.8188, 0.6584, 0.6867], ["Ti", 0.2246, 0.5313, 0.828], ["O", 0.9443, 0.9401, 0.7948], ["N", 0.3557, 0.6859, 0.9545], ["N", 0.7735, 0.4532, 0.8029], ["O", 0.3422, 0.1498, 0.9591], ["O", 0.6284, 0.0871, 0.8458], ["O", 0.0312, 0.7259, 0.7915], ["Ti", 0.7031, 0.5217, 0.9368], ["Ti", 0.7222, 0.2068, 0.7532], ["Ti", 0.5045, 0.8367, 0.9367], ["O", 0.1167, 0.2919, 0.786], ["N", 0.1936, 0.8541, 0.9579], ["O", 0.1302, 0.1124, 0.8617], ["Hf", 0.8515, 0.5003, 0.7143], ["O", 0.8882, 0.1179, 0.838], ["Ti", 0.3952, 0.2946, 0.9279], ["O", 0.3941, 0.6025, 0.8459], ["O", 0.6539, 0.651, 0.7887], ["O", 0.4904, 0.3371, 0.789], ["Ti", 0.7876, 0.6917, 0.8691], ["Ti", 0.9537, 0.5676, 0.8207], ["O", 0.1861, 0.5136, 0.7365], ["Ti", 0.411, 0.1304, 0.7806], ["Ti", 0.2023, 0.8005, 0.8686], ["Ti", 0.2378, 0.316, 0.8754], ["O", 0.1389, 0.8878, 0.841], ["N", 0.6762, 0.3616, 0.6866], ["Ti", 0.85, 0.3628, 0.9313], ["N", 0.4295, 0.3774, 0.8837], ["Hf", 0.4812, 0.9396, 0.8161], ["O", 0.6129, 0.5624, 0.8493], ["N", 0.0082, 0.3528, 0.9087], ["Ti", 0.0658, 0.7707, 0.9271], ["Ti", 0.2895, 0.3187, 0.7851], ["O", 0.3942, 0.1212, 0.8309], ["Ti", 0.3496, 0.0041, 0.9362], ["Ti", 0.1393, 0.1739, 0.7103], ["Ti", 0.7271, 0.2799, 0.824], ["Ti", 0.9141, 0.2345, 0.8741], ["Ti", 0.2926, 0.965, 0.7126], ["N", 0.1986, 0.9433, 0.9029], ["O", 0.9058, 0.6426, 0.8518], ["O", 0.815, 0.6326, 0.7458], ["O", 0.1543, 0.3615, 0.9585], ["O", 0.3638, 0.7302, 0.7965], ["O", 0.1395, 0.9568, 0.7338], ["O", 0.7106, 0.3621, 0.9588], ["N", 0.6658, 0.8497, 0.6889], ["O", 0.329, 0.1582, 0.6872], ["O", 0.6733, 0.6374, 0.9056], ["Hf", 0.3542, 0.5071, 0.718], ["O", 0.4763, 0.1929, 0.9103], ["O", 0.0035, 0.1727, 0.7333], ["O", 0.8389, 0.1507, 0.6824], ["O", 0.3116, 0.3096, 0.8304], ["O", 0.4911, 0.9855, 0.9605], ["O", 0.2959, 0.306, 0.7381], ["O", 0.0117, 0.036, 0.6848], ["O", 0.2332, 0.1165, 0.7868], ["O", 0.7479, 0.2093, 0.8984], ["O", 0.8134, 0.4848, 0.9099], ["O", 0.1856, 0.8249, 0.6829], ["Ti", 0.6655, 0.4946, 0.7752], ["O", 0.2999, 0.4979, 0.8997], ["Ti", 0.5172, 0.6942, 0.7831], ["Ti", 0.8238, 0.8359, 0.9371], ["N", 0.5126, 0.4517, 0.9523], ["O", 0.4701, 0.9631, 0.9069], ["O", 0.369, 0.5113, 0.785], ["O", 0.8489, 0.2428, 0.7838], ["O", 0.8367, 0.872, 0.735], ["Ti", 0.5012, 0.3707, 0.8452], ["Hf", 0.5101, 0.3209, 0.7122], ["Hf", 0.6942, 0.6955, 0.7145], ["O", 0.144, 0.632, 0.8415], ["O", 0.3271, 0.9352, 0.7873], ["O", 0.4322, 0.1321, 0.7384], ["O", 0.9298, 0.0978, 0.8972], ["N", 0.9758, 0.0049, 0.9509], ["N", 0.6698, 0.0329, 0.7337], ["Ti", 0.0838, 0.0296, 0.9005], ["O", 0.6212, 0.3054, 0.8555], ["N", 0.1982, 0.2182, 0.9152], ["Ti", 0.1841, 0.6621, 0.7042], ["O", 0.7914, 0.8371, 0.8509], ["Ti", 0.013, 0.2082, 0.9357], ["Ti", 0.8244, 0.0331, 0.7113], ["Ti", 0.2114, 0.064, 0.8294], ["O", 0.4921, 0.4946, 0.685], ["O", 0.0522, 0.6522, 0.7359], ["O", 0.1254, 0.3743, 0.8518], ["O", 0.5539, 0.5026, 0.7364]]}, "structure_after_r2scan": {"lattice_angstrom": [[9.567, 5.524, 0.0], [-9.567, 5.524, 0.0], [0.0, 0.0, 43.631]], "sites_fractional": [["Ga", 0.0004, 0.5025, 0.6413], ["Ga", 0.1674, 0.8335, 0.6406], ["Ga", 0.0001, 0.0044, 0.6435], ["Ga", 0.1696, 0.337, 0.644], ["Ga", 0.3388, 0.669, 0.6438], ["Ga", 0.333, 0.167, 0.6434], ["Ga", 0.4986, 0.5013, 0.6433], ["Ga", 0.6683, 0.8384, 0.6447], ["Ga", 0.4993, 0.0022, 0.6422], ["Ga", 0.6684, 0.3378, 0.6447], ["Ga", 0.8319, 0.6663, 0.6437], ["Ga", 0.8337, 0.1676, 0.6423], ["N", 0.1704, 0.6676, 0.6277], ["N", 0.3332, 0.0026, 0.6277], ["N", 0.168, 0.1697, 0.6289], ["N", 0.3333, 0.5012, 0.6283], ["N", 0.5022, 0.8365, 0.6283], ["N", 0.4989, 0.3342, 0.6289], ["N", 0.6663, 0.6691, 0.6293], ["N", 0.8343, 0.0008, 0.6278], ["N", 0.6669, 0.1697, 0.6289], ["N", 0.8345, 0.503, 0.6278], ["N", 0.999, 0.8355, 0.6295], ["N", 0.0026, 0.3355, 0.629], ["Ga", 0.1678, 0.6665, 0.5833], ["Ga", 0.3338, 0.001, 0.5832], ["Ga", 0.1671, 0.1673, 0.584], ["Ga", 0.3333, 0.5001, 0.5837], ["Ga", 0.5005, 0.8335, 0.5838], ["Ga", 0.5, 0.3335, 0.5841], ["Ga", 0.6665, 0.6673, 0.5842], ["Ga", 0.833, 0.9994, 0.5836], ["Ga", 0.6667, 0.1675, 0.584], ["Ga", 0.8329, 0.5003, 0.5835], ["Ga", 0.9991, 0.8335, 0.584], ["Ga", 0.0008, 0.3335, 0.5838], ["N", 0.0, 0.5, 0.5689], ["N", 0.1667, 0.8333, 0.5689], ["N", 0.0, 0.0, 0.5689], ["N", 0.1667, 0.3333, 0.5689], ["N", 0.3333, 0.6667, 0.5689], ["N", 0.3333, 0.1667, 0.5689], ["N", 0.5, 0.5, 0.5689], ["N", 0.6667, 0.8333, 0.5689], ["N", 0.5, 0.0, 0.5689], ["N", 0.6667, 0.3333, 0.5689], ["N", 0.8333, 0.6667, 0.5689], ["N", 0.8333, 0.1667, 0.5689], ["Ga", 0.0, 0.5, 0.524], ["Ga", 0.1667, 0.8333, 0.524], ["Ga", 0.0, 0.0, 0.524], ["Ga", 0.1667, 0.3333, 0.524], ["Ga", 0.3333, 0.6667, 0.524], ["Ga", 0.3333, 0.1667, 0.524], ["Ga", 0.5, 0.5, 0.524], ["Ga", 0.6667, 0.8333, 0.524], ["Ga", 0.5, 0.0, 0.524], ["Ga", 0.6667, 0.3333, 0.524], ["Ga", 0.8333, 0.6667, 0.524], ["Ga", 0.8333, 0.1667, 0.524], ["N", 0.1667, 0.6667, 0.5093], ["N", 0.3333, 1.0, 0.5093], ["N", 0.1667, 0.1667, 0.5093], ["N", 0.3333, 0.5, 0.5093], ["N", 0.5, 0.8333, 0.5093], ["N", 0.5, 0.3333, 0.5093], ["N", 0.6667, 0.6667, 0.5093], ["N", 0.8333, 1.0, 0.5093], ["N", 0.6667, 0.1667, 0.5093], ["N", 0.8333, 0.5, 0.5093], ["N", 0.0, 0.8333, 0.5093], ["N", 1.0, 0.3333, 0.5093], ["Ga", 0.1667, 0.6667, 0.4645], ["Ga", 0.3333, 1.0, 0.4645], ["Ga", 0.1667, 0.1667, 0.4645], ["Ga", 0.3333, 0.5, 0.4645], ["Ga", 0.5, 0.8333, 0.4645], ["Ga", 0.5, 0.3333, 0.4645], ["Ga", 0.6667, 0.6667, 0.4645], ["Ga", 0.8333, 1.0, 0.4645], ["Ga", 0.6667, 0.1667, 0.4645], ["Ga", 0.8333, 0.5, 0.4645], ["Ga", 0.0, 0.8333, 0.4645], ["Ga", 1.0, 0.3333, 0.4645], ["N", 0.0, 0.5, 0.4498], ["N", 0.1667, 0.8333, 0.4498], ["N", 0.0, 0.0, 0.4498], ["N", 0.1667, 0.3333, 0.4498], ["N", 0.3333, 0.6667, 0.4498], ["N", 0.3333, 0.1667, 0.4498], ["N", 0.5, 0.5, 0.4498], ["N", 0.6667, 0.8333, 0.4498], ["N", 0.5, 0.0, 0.4498], ["N", 0.6667, 0.3333, 0.4498], ["N", 0.8333, 0.6667, 0.4498], ["N", 0.8333, 0.1667, 0.4498], ["Ga", 0.0, 0.5, 0.405], ["Ga", 0.1667, 0.8333, 0.405], ["Ga", 0.0, 0.0, 0.405], ["Ga", 0.1667, 0.3333, 0.405], ["Ga", 0.3333, 0.6667, 0.405], ["Ga", 0.3333, 0.1667, 0.405], ["Ga", 0.5, 0.5, 0.405], ["Ga", 0.6667, 0.8333, 0.405], ["Ga", 0.5, 0.0, 0.405], ["Ga", 0.6667, 0.3333, 0.405], ["Ga", 0.8333, 0.6667, 0.405], ["Ga", 0.8333, 0.1667, 0.405], ["N", 0.1667, 0.6667, 0.3903], ["N", 0.3333, 1.0, 0.3903], ["N", 0.1667, 0.1667, 0.3903], ["N", 0.3333, 0.5, 0.3903], ["N", 0.5, 0.8333, 0.3903], ["N", 0.5, 0.3333, 0.3903], ["N", 0.6667, 0.6667, 0.3903], ["N", 0.8333, 1.0, 0.3903], ["N", 0.6667, 0.1667, 0.3903], ["N", 0.8333, 0.5, 0.3903], ["N", 0.0, 0.8333, 0.3903], ["N", 1.0, 0.3333, 0.3903], ["H", 0.3333, 1.0, 0.3669], ["H", 0.1667, 0.1667, 0.3669], ["H", 0.3333, 0.5, 0.3669], ["H", 0.5, 0.8333, 0.3669], ["H", 0.6667, 0.6667, 0.3669], ["H", 0.6667, 0.1667, 0.3669], ["H", 0.8333, 0.5, 0.3669], ["H", 0.0, 0.8333, 0.3669], ["H", 1.0, 0.3333, 0.3669], ["Ga", 0.9993, 0.4988, 0.0001], ["Ga", 0.1675, 0.831, 0.0004], ["Ga", 0.9985, 0.9979, 0.9973], ["Ga", 0.1653, 0.3347, 0.0004], ["Ga", 0.3352, 0.666, 0.9983], ["Ga", 0.3323, 0.1614, 0.0017], ["Ga", 0.4978, 0.4902, 0.9957], ["Ga", 0.6643, 0.8312, 0.0003], ["Ga", 0.4976, 0.9961, 0.002], ["Ga", 0.6681, 0.332, 0.0009], ["Ga", 0.835, 0.6681, 0.0004], ["Ga", 0.833, 0.1664, 0.0003], ["N", 0.1676, 0.6634, 0.0145], ["N", 0.3324, 0.9968, 0.0163], ["N", 0.1646, 0.1651, 0.0135], ["N", 0.3367, 0.4985, 0.0132], ["N", 0.4998, 0.8302, 0.0153], ["N", 0.4999, 0.3292, 0.0147], ["N", 0.662, 0.6616, 0.0133], ["N", 0.8323, 0.9983, 0.0141], ["N", 0.666, 0.1644, 0.0147], ["N", 0.8347, 0.5014, 0.015], ["N", 0.0011, 0.835, 0.0145], ["N", 0.9985, 0.3329, 0.0155], ["Ga", 0.1671, 0.6662, 0.0592], ["Ga", 0.333, 0.9995, 0.0602], ["Ga", 0.1656, 0.1661, 0.0589], ["Ga", 0.3347, 0.5003, 0.0585], ["Ga", 0.4998, 0.8323, 0.0597], ["Ga", 0.5002, 0.3336, 0.0593], ["Ga", 0.6652, 0.6652, 0.0586], ["Ga", 0.8335, 0.9998, 0.059], ["Ga", 0.6668, 0.1665, 0.0596], ["Ga", 0.8341, 0.5007, 0.0596], ["Ga", 0.0003, 0.8341, 0.0592], ["Ga", 0.9999, 0.3337, 0.0597], ["N", 0.0, 0.5, 0.0742], ["N", 0.1667, 0.8333, 0.0742], ["N", 0.0, 0.0, 0.0742], ["N", 0.1667, 0.3333, 0.0742], ["N", 0.3333, 0.6667, 0.0742], ["N", 0.3333, 0.1667, 0.0742], ["N", 0.5, 0.5, 0.0742], ["N", 0.6667, 0.8333, 0.0742], ["N", 0.5, 0.0, 0.0742], ["N", 0.6667, 0.3333, 0.0742], ["N", 0.8333, 0.6667, 0.0742], ["N", 0.8333, 0.1667, 0.0742], ["Ga", 0.0, 0.5, 0.1191], ["Ga", 0.1667, 0.8333, 0.1191], ["Ga", 0.0, 0.0, 0.1191], ["Ga", 0.1667, 0.3333, 0.1191], ["Ga", 0.3333, 0.6667, 0.1191], ["Ga", 0.3333, 0.1667, 0.1191], ["Ga", 0.5, 0.5, 0.1191], ["Ga", 0.6667, 0.8333, 0.1191], ["Ga", 0.5, 0.0, 0.1191], ["Ga", 0.6667, 0.3333, 0.1191], ["Ga", 0.8333, 0.6667, 0.1191], ["Ga", 0.8333, 0.1667, 0.1191], ["N", 0.1667, 0.6667, 0.1337], ["N", 0.3333, 1.0, 0.1337], ["N", 0.1667, 0.1667, 0.1337], ["N", 0.3333, 0.5, 0.1337], ["N", 0.5, 0.8333, 0.1337], ["N", 0.5, 0.3333, 0.1337], ["N", 0.6667, 0.6667, 0.1337], ["N", 0.8333, 1.0, 0.1337], ["N", 0.6667, 0.1667, 0.1337], ["N", 0.8333, 0.5, 0.1337], ["N", 0.0, 0.8333, 0.1337], ["N", 1.0, 0.3333, 0.1337], ["Ga", 0.1667, 0.6667, 0.1786], ["Ga", 0.3333, 1.0, 0.1786], ["Ga", 0.1667, 0.1667, 0.1786], ["Ga", 0.3333, 0.5, 0.1786], ["Ga", 0.5, 0.8333, 0.1786], ["Ga", 0.5, 0.3333, 0.1786], ["Ga", 0.6667, 0.6667, 0.1786], ["Ga", 0.8333, 1.0, 0.1786], ["Ga", 0.6667, 0.1667, 0.1786], ["Ga", 0.8333, 0.5, 0.1786], ["Ga", 0.0, 0.8333, 0.1786], ["Ga", 1.0, 0.3333, 0.1786], ["N", 0.0, 0.5, 0.1932], ["N", 0.1667, 0.8333, 0.1932], ["N", 0.0, 0.0, 0.1932], ["N", 0.1667, 0.3333, 0.1932], ["N", 0.3333, 0.6667, 0.1932], ["N", 0.3333, 0.1667, 0.1932], ["N", 0.5, 0.5, 0.1932], ["N", 0.6667, 0.8333, 0.1932], ["N", 0.5, 0.0, 0.1932], ["N", 0.6667, 0.3333, 0.1932], ["N", 0.8333, 0.6667, 0.1932], ["N", 0.8333, 0.1667, 0.1932], ["Ga", 0.0, 0.5, 0.2381], ["Ga", 0.1667, 0.8333, 0.2381], ["Ga", 0.0, 0.0, 0.2381], ["Ga", 0.1667, 0.3333, 0.2381], ["Ga", 0.3333, 0.6667, 0.2381], ["Ga", 0.3333, 0.1667, 0.2381], ["Ga", 0.5, 0.5, 0.2381], ["Ga", 0.6667, 0.8333, 0.2381], ["Ga", 0.5, 0.0, 0.2381], ["Ga", 0.6667, 0.3333, 0.2381], ["Ga", 0.8333, 0.6667, 0.2381], ["Ga", 0.8333, 0.1667, 0.2381], ["N", 0.1667, 0.6667, 0.2528], ["N", 0.3333, 1.0, 0.2528], ["N", 0.1667, 0.1667, 0.2528], ["N", 0.3333, 0.5, 0.2528], ["N", 0.5, 0.8333, 0.2528], ["N", 0.5, 0.3333, 0.2528], ["N", 0.6667, 0.6667, 0.2528], ["N", 0.8333, 1.0, 0.2528], ["N", 0.6667, 0.1667, 0.2528], ["N", 0.8333, 0.5, 0.2528], ["N", 0.0, 0.8333, 0.2528], ["N", 1.0, 0.3333, 0.2528], ["H", 0.3333, 1.0, 0.2762], ["H", 0.1667, 0.1667, 0.2762], ["H", 0.3333, 0.5, 0.2762], ["H", 0.5, 0.8333, 0.2762], ["H", 0.6667, 0.6667, 0.2762], ["H", 0.6667, 0.1667, 0.2762], ["H", 0.8333, 0.5, 0.2762], ["H", 0.0, 0.8333, 0.2762], ["H", 1.0, 0.3333, 0.2762], ["N", 0.326, 0.8314, 0.7311], ["O", 0.8852, 0.3478, 0.7353], ["O", 0.8714, 0.3416, 0.8445], ["O", 0.5123, 0.7421, 0.899], ["O", 0.9997, 0.4967, 0.9569], ["O", 0.3625, 0.841, 0.8516], ["Hf", 0.9722, 0.8279, 0.7591], ["O", 0.6571, 0.8341, 0.9559], ["N", 0.8319, 0.6814, 0.9564], ["O", 0.8507, 0.191, 0.958], ["Hf", 0.1928, 0.7036, 0.7694], ["N", 0.133, 0.6622, 0.9039], ["Ti", 0.8168, 0.9394, 0.8187], ["O", 0.5788, 0.1306, 0.7902], ["O", 0.666, 0.3522, 0.7451], ["Ti", 0.0001, 0.3291, 0.7645], ["Ti", 0.5002, 0.8669, 0.7098], ["O", 0.4719, 0.9838, 0.6846], ["Hf", 0.1726, 0.5255, 0.9293], ["Ti", 0.4637, 0.5796, 0.8806], ["Ti", 0.5578, 0.1125, 0.8846], ["O", 0.6294, 0.8757, 0.8029], ["O", 0.9162, 0.8163, 0.9019], ["O", 0.5201, 0.7141, 0.7379], ["O", 0.0634, 0.5007, 0.7902], ["O", 0.0086, 0.5283, 0.6837], ["O", 0.193, 0.3413, 0.6876], ["N", 0.3488, 0.6689, 0.6878], ["O", 0.8189, 0.6564, 0.6866], ["Ti", 0.1821, 0.4819, 0.8278], ["O", 0.9636, 0.9317, 0.7976], ["N", 0.3479, 0.6735, 0.9546], ["N", 0.7645, 0.4384, 0.8026], ["O", 0.3307, 0.1356, 0.9593], ["O", 0.6122, 0.0709, 0.8462], ["O", 0.026, 0.7147, 0.7909], ["Ti", 0.6937, 0.5131, 0.9365], ["Ti", 0.705, 0.1944, 0.7529], ["Ti", 0.4934, 0.8218, 0.9357], ["O", 0.132, 0.323, 0.7932], ["N", 0.1818, 0.8394, 0.9576], ["O", 0.1233, 0.0962, 0.8599], ["Hf", 0.8477, 0.4962, 0.7143], ["O", 0.8739, 0.0946, 0.8382], ["Ti", 0.3851, 0.2801, 0.9281], ["O", 0.3561, 0.5658, 0.8443], ["O", 0.6553, 0.6483, 0.7887], ["O", 0.4842, 0.3327, 0.7903], ["Ti", 0.7738, 0.6756, 0.8689], ["Ti", 0.9465, 0.5627, 0.8187], ["O", 0.1971, 0.541, 0.7371], ["Ti", 0.3957, 0.1146, 0.7812], ["Ti", 0.193, 0.7752, 0.8673], ["Ti", 0.2276, 0.2972, 0.8757], ["O", 0.1254, 0.8664, 0.8417], ["N", 0.6734, 0.3595, 0.6871], ["Ti", 0.8409, 0.352, 0.9314], ["N", 0.4187, 0.3608, 0.8834], ["Hf", 0.4748, 0.9247, 0.8148], ["O", 0.5952, 0.5505, 0.8485], ["N", 0.994, 0.3362, 0.9097], ["Ti", 0.0563, 0.7542, 0.9261], ["Ti", 0.2922, 0.3172, 0.7855], ["O", 0.3676, 0.1066, 0.8288], ["Ti", 0.3381, 0.9891, 0.9362], ["Ti", 0.1346, 0.1803, 0.7108], ["Ti", 0.7115, 0.2655, 0.8248], ["Ti", 0.9001, 0.2169, 0.8745], ["Ti", 0.289, 0.9663, 0.7118], ["N", 0.1865, 0.9236, 0.9028], ["O", 0.888, 0.6242, 0.8514], ["O", 0.8115, 0.626, 0.7459], ["O", 0.1477, 0.3447, 0.9583], ["O", 0.3666, 0.7233, 0.7933], ["O", 0.1388, 0.957, 0.7333], ["O", 0.7047, 0.3548, 0.9591], ["N", 0.6735, 0.8513, 0.6886], ["O", 0.3283, 0.1559, 0.6871], ["O", 0.6587, 0.6162, 0.9048], ["Hf", 0.3555, 0.5087, 0.7211], ["O", 0.4663, 0.1788, 0.9111], ["O", 0.0063, 0.1819, 0.7367], ["O", 0.8392, 0.1527, 0.6836], ["O", 0.3042, 0.3099, 0.8295], ["O", 0.4808, 0.9721, 0.9601], ["O", 0.2949, 0.3016, 0.7371], ["O", 0.0097, 0.0387, 0.6858], ["O", 0.2267, 0.1179, 0.784], ["O", 0.7348, 0.1959, 0.8994], ["O", 0.811, 0.4796, 0.9107], ["O", 0.1822, 0.8253, 0.6828], ["Ti", 0.6596, 0.4884, 0.7753], ["O", 0.2882, 0.4787, 0.8998], ["Ti", 0.5173, 0.6913, 0.7806], ["Ti", 0.8189, 0.8315, 0.9374], ["N", 0.502, 0.4368, 0.9528], ["O", 0.4544, 0.9456, 0.9061], ["O", 0.3794, 0.5076, 0.7742], ["O", 0.8381, 0.2153, 0.7837], ["O", 0.8361, 0.8694, 0.7364], ["Ti", 0.4877, 0.3574, 0.8442], ["Hf", 0.5053, 0.3164, 0.7126], ["Hf", 0.6936, 0.6919, 0.7145], ["O", 0.1217, 0.6046, 0.8414], ["O", 0.3144, 0.9218, 0.7873], ["O", 0.4303, 0.1274, 0.739], ["O", 0.9171, 0.0791, 0.8981], ["N", 0.9633, 0.9925, 0.9534], ["N", 0.6636, 0.0294, 0.7334], ["Ti", 0.0757, 0.0117, 0.898], ["O", 0.6033, 0.2877, 0.8558], ["N", 0.1855, 0.1974, 0.9143], ["Ti", 0.1837, 0.6617, 0.7034], ["O", 0.7817, 0.8233, 0.8507], ["Ti", 0.9992, 0.1917, 0.9357], ["Ti", 0.8122, 0.0221, 0.7104], ["Ti", 0.1783, 0.0317, 0.8259], ["O", 0.4905, 0.5001, 0.686], ["O", 0.05, 0.6647, 0.7347], ["O", 0.0969, 0.3408, 0.8555], ["O", 0.5558, 0.4995, 0.7363]]}, "definitions": "The barrier for holes is the channel's valence edge less the insulator's, and that for electrons is the insulator's conduction edge less the channel's. By our own rule, the glass's valence edge passes over one filled level for every 20 anions, which in oxides usually puts it 0.2 to 0.7 eV under the highest, and with nitrogen can put it further. Its conduction edge passes over up to as many empty levels that are spread over fewer than ten atoms.", "run_times": ["r²SCAN and HSE06 on the channel's crystal (4 atoms): 11 s on 16 vCPUs (Intel Xeon).", "melt, quench and vibrations of the glass with PET-MAD, 6 runs (110 atoms): 1,026 to 2,282 s each on 4 vCPUs (AMD EPYC, Intel Xeon).", "r²SCAN relaxation of the glass in the DFT code, 6 runs (110 atoms): 289 to 811 s each on 16 vCPUs (AMD EPYC, Intel Xeon).", "levels of the glass in the DFT code, once with HSE06 and twice with dielectric-dependent PBE0, 6 runs (110 atoms): 410 to 953 s each on 16 vCPUs (AMD EPYC).", "melt and quench of the insulator on the channel with PET-MAD, 10 runs (289 atoms): 1,059 to 1,849 s each on 16 vCPUs (AMD EPYC, Intel Xeon).", "r²SCAN relaxation of the stack in the DFT code, 10 runs (379 atoms): 529 to 1,049 s each on 16 vCPUs (AMD EPYC, Intel Xeon)."]}